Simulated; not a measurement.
{"formula": "Ni3CoSe6", "space_group": "R3", "property": "a calculation that gave no result", "of": {"calculation": "the spins' linear response", "settings": {"transition": "Curie", "functional": "r2SCAN"}}, "method": {"name": "the spins' linear response, for the crystal as relaxed in r²SCAN", "program": "dft"}, "notes": ["The remaining notes are on the crystal's structure and ground state.", "Without a U, r²SCAN can turn an insulating sulfide or selenide with moments into a metal, as r²SCAN did GaV₄S₈ in our tests, though most such metals had no gap in HSE06 either.", "r²SCAN can give a metal moments that are too large, or that the real one lacks, and can choose the wrong order."], "caution": "The crystal's structure or ground state is in some doubt; see the notes after the results.", "structure": {"cell": {"a": 6.119, "c": 15.954}, "sites": [["Ni", "3a", 0, 0, 0], ["Ni", "3a", 0, 0, 0.1949], ["Ni", "3a", 0, 0, 0.4981], ["Co", "3a", 0, 0, 0.6933], ["Se", "9b", 0.0037, 0.698, 0.5974], ["Se", "9b", 0.0245, 0.3553, 0.7624]], "relaxed_in": "r²SCAN", "starting_structure": "a calculated one from the Alexandria database"}, "ground_state": {"method": "r²SCAN", "program": "dft", "energy_above_hull_meV_per_atom": 64, "magnetic_order": "ferromagnetic", "kind_of_order_is_decided_in_this_method": false}, "notes_on_the_results": {"notes": ["The calculation in r²SCAN gave no ordering temperature. The response couldn't be completed, as happens where a moment dies on the finer mesh or the state is unstable, so there are no values.", "The remaining notes are on the crystal's structure and ground state.", "The magnetic order is undecided, since the lowest states are too close to rank with confidence."]}, "run_times": {"this_calculation": ["r²SCAN single point (10 atoms, 98 k-points, spin-polarised, light settings): 19 s on 4 vCPUs (Intel Xeon).", "r²SCAN single point with exchange couplings, stopped by an error (10 atoms, 8×8×8 k-mesh, spin-polarised): 21 min on 16 vCPUs (Intel Xeon).", "Together these used 5.6 vCPU-hours."]}}